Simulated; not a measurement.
{"property": "migration barrier of a dopant or an impurity", "host": "ZrSiO4", "host_structure": "zircon-type", "guest": "Al", "defect": "interstitial Al", "charge": 3, "unpaired_electrons": 0, "choice_of_charge": "A rough first look in r²SCAN tried the charges +3 and +1. This one was taken as the lowest of those over part of the gap. It needn't be the stable one at a given Fermi level.", "definition": "The highest point of the lowest path that was found on which the guest can travel without end in at least one direction, counted from the defect's lowest form (a form is a relaxed local minimum), at a fixed charge and spin. As for diffusion in equilibrium, the path needn't pass through that form, though a guest that starts there has to get out of it first. The guest may take a host atom's site while that atom stays beside it (within 3.3 Å for the lowest form, unless the path has a lower one, and about 4.7 Å on the way, or 0.3 Å more in the larger cell). It leaves out the energy to form the defect, and any trapping at others.", "method": "Plane-wave PAW DFT in our DFT code, on the host's r²SCAN lattice, with the supercell fixed and all atoms free. Forms were relaxed from many starts and joined by climbing-image elastic bands, in r²SCAN at 420 eV, in 96 sites with one mean-value k-point. The search then went on from its low forms and hops in 324 sites with the Γ point. In all it took 77 relaxations and 46 bands in r²SCAN. r²SCAN's barrier is from single points on the deciding structures, at 520 eV with one mean-value k-point. HSE06's adds to each of those the change from r²SCAN to HSE06 in the 96-site cell, where both relaxed the forms and the bands. HSE06 had no search of its own. The barrier has no spin polarisation. Single points at 420 eV, with the searches' k-points, then tested the lowest form and the highest saddle against r²SCAN's triplet and, if that lay under 2.5 eV above, against a start with opposite spins. Warnings about magnetism can come from those. A charged cell has a uniform background, and no correction, which would nearly cancel in a barrier. There is no zero-point, thermal, spin–orbit or added dispersion term.", "known_errors": "Against measured barriers of interstitials, r²SCAN missed 13 in covalent semiconductors, mostly silicon, by 0.11 eV on average (at worst 0.75 too low); 5 of H, Li and He in TiO₂, SnO₂ and In₂O₃ by 0.42 eV on average (at worst 1.15 too low); and 10 loosely measured ones, most in nitrides, by 0.43 eV on average (at worst 1.15 too low). HSE06 did about as well. None was of a halogen or in HfO₂, ZrO₂ or Al₂O₃, and a measured barrier can include trapping or be along a harder direction. The search can miss a lower form or path. A second one, with other random starts and twice the effort, moved 3 of 97 barriers by over 0.1 eV. VASP, on the same structures, came within 0.02 eV of 18 r²SCAN barriers of closed-shell defects in hosts with a gap, on average, and 0.11 at worst.", "migration_barrier_eV": {"r2SCAN": 0.51, "HSE06": 0.51}, "r2SCAN_barrier_is_for_travel": "along [0 0 1]", "directions": {"about": "These are r²SCAN's as relaxed, and those by extent count from form A. Directions and planes are in the conventional cell, and stand for their equivalents, which together may span more dimensions than one path does. All but the lowest had a lighter search, and so are upper bounds.", "r2SCAN_barriers_by_extent_of_travel_eV": {"along [0 0 1]": 0.51, "in all three dimensions": 2.09}}, "path": {"about": "Structures and energies here are r²SCAN's as relaxed, before the final single points, and energies count from form A. A letter stands for all of a form's copies by symmetry, and a hop may be taken either way. Up to five of the lowest forms are listed, with those on the path. Other atoms than those named may lie well off their sites.", "forms": {"A": {"r2SCAN_energy_eV": 0.0, "is": "Al between the sites. Nearest to the guest are 6 O at 1.82 to 1.95 Å."}, "B": {"r2SCAN_energy_eV": 0.85, "is": "Al between the sites. Nearest to the guest are 6 O at 1.73 to 2.10 Å."}, "C": {"r2SCAN_energy_eV": 0.9, "is": "Al between the sites. Nearest to the guest are 4 O at 1.69 to 1.78 Å."}, "D": {"r2SCAN_energy_eV": 1.89, "is": "Al between the sites. Nearest to the guest are 6 O at 1.71 to 2.03 Å."}}, "hops": [{"hop": 1, "between": ["A", "A"], "largest_moves": "Al by 1.5 Å", "r2SCAN_energies_along_it_eV": [0.0, 0.3, 0.51, 0.3, 0.0], "is_the_highest": true}], "a_sequence_of_hops_that_repeats": [1], "at_the_highest_saddle": "Nearest to the guest are 4 O at 1.75 to 1.78 Å."}, "r2SCAN_as_relaxed_by_sites_in_the_supercell_eV": {"96": 0.51, "324": 0.51, "96, for the larger cell's form and saddle": 0.51}, "structures": {"about": "The cells are the host's r²SCAN ones. The atoms are those within 4.5 Å of the guest, in Å from it, as r²SCAN relaxed them. The saddle needn't lie beside the lowest form.", "space_group": "I4_1/amd (141)", "conventional_cell_ang": [[6.624, 0.0, 0.0], [0.0, 6.624, 0.0], [0.0, 0.0, 5.988]], "supercell_ang": [[-9.935, 9.935, 8.982], [9.935, -9.935, 8.982], [9.935, 9.935, -8.982]], "lowest_form": ["Al 0.00 0.00 0.00", "O -1.77 -0.26 -0.32", "O 1.77 -0.26 0.31", "O -0.39 1.51 1.12", "O 0.39 1.51 -1.12", "O -0.34 -1.29 1.42", "O 0.34 -1.29 -1.42", "Si -1.80 -1.58 0.73", "Si 1.80 -1.58 -0.74", "Zr -1.86 1.97 -0.84", "Zr 1.87 1.97 0.84", "O 1.72 0.61 2.66", "O -1.71 0.61 -2.66", "Si -1.64 1.74 2.22", "Si 1.64 1.74 -2.23", "Zr 1.75 -1.54 2.30", "Zr -1.74 -1.54 -2.30", "O 1.81 -2.74 0.36", "O -1.81 -2.74 -0.37", "O -2.85 1.85 1.14", "O 2.85 1.85 -1.14", "O -1.68 0.54 3.30", "O 1.68 0.54 -3.31", "O -2.87 -1.55 1.90", "O 2.87 -1.55 -1.90", "O -1.61 3.92 -0.32", "O 1.61 3.92 0.31", "O 0.42 -1.49 4.10", "O -0.42 -1.49 -4.10", "O 1.68 3.04 2.68", "O -1.68 3.04 -2.69", "O -3.83 1.84 -1.20", "O 3.83 1.84 1.19", "O 3.77 -1.48 1.83", "O -3.77 -1.48 -1.84", "Zr -1.72 -1.51 3.84", "Zr 1.72 -1.51 -3.84", "Si 1.68 1.80 3.76", "Si -1.68 1.80 -3.76"], "highest_saddle": ["Al 0.00 0.00 0.00", "O 0.34 -1.64 0.48", "O -1.64 0.34 -0.48", "O 1.48 0.35 -0.94", "O 0.35 1.48 0.94", "Si 1.73 1.73 0.00", "O -0.51 -1.66 -1.83", "O -1.66 -0.51 1.83", "Zr -1.97 -1.97 0.00", "Si -1.77 1.65 -1.53", "Si 1.65 -1.77 1.53", "Zr 1.69 -1.88 -1.59", "Zr -1.88 1.69 1.59", "O -0.49 1.62 -2.53", "O 1.62 -0.49 2.53", "O -1.79 2.78 -0.38", "O 2.78 -1.79 0.38", "O 1.65 2.83 -1.12", "O 2.83 1.65 1.12", "O 1.58 -0.53 -3.38", "O -0.53 1.58 3.38", "Zr 1.58 1.62 -3.08", "Zr 1.62 1.58 3.08", "Si -1.71 -1.72 -2.97", "Si -1.72 -1.71 2.97", "O -2.96 -1.79 -1.91", "O -1.79 -2.96 1.91", "O -2.97 1.57 -2.57", "O 1.57 -2.97 2.57", "O 1.54 -3.85 -1.07", "O -3.85 1.54 1.07", "O -1.74 -3.91 -0.44", "O -3.91 -1.74 0.44", "O -1.73 -0.50 -4.03", "O -0.50 -1.73 4.03"]}, "warnings_in_any_run_including_those_set_aside": {"cutoff_below_recommended": "The cutoff of 420 eV is below the recommended 500 eV.", "neb_end_point": "The last end point is at least 0.622 eV higher than another geometry on the same side of the energy maximum, so the barrier from this end point is underestimated.", "lost_moment": "An atom or the cell lost its initial magnetic moment."}, "run_times": ["a first look at one charge, with several r²SCAN relaxations side by side, in our DFT code (97 atoms): 207 s on 16 vCPUs (AMD EPYC).", "a stretch of the search, which is many r²SCAN relaxations and elastic bands, in our DFT code, 2 runs (97 to 325 atoms): 1,722 to 3,383 s each on 16 vCPUs (AMD EPYC).", "r²SCAN single point, in our DFT code, 2 runs (97 atoms): 21 to 26 s each on 16 vCPUs (AMD EPYC, Intel Xeon).", "r²SCAN single point, at the higher cutoff and on the finer mesh, in our DFT code, 2 runs (325 atoms): 96 to 113 s each on 16 vCPUs (AMD EPYC).", "relaxations in r²SCAN and then in HSE06, in our DFT code (97 atoms): 67 s on 16 vCPUs (AMD EPYC).", "elastic bands in r²SCAN and then in HSE06, with their ends' relaxations, in our DFT code (97 atoms): 342 s on 16 vCPUs (AMD EPYC).", "HSE06 single point, in our DFT code (97 atoms): 49 s on 16 vCPUs (AMD EPYC).", "r²SCAN single points that test a closed shell against spin-polarised states, in our DFT code, 3 runs (97 to 325 atoms): 57 to 314 s each on 16 vCPUs (AMD EPYC)."]}